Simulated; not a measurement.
{"formula": "RbCuThTe3", "space_group": "Cmcm", "property": "relaxed structure and formation energy", "method": {"name": "r²SCAN+rVV10", "program": "our DFT code"}, "notes": ["A learned potential took the relaxation's first steps, and DFT finished it. No distortion of lower symmetry was looked for, except any that an order of spins or orbitals brings, so the crystal may be unstable against one.", "The values with spin–orbit coupling rest on a further run, with no atom moved. All the others leave it out. In our tests on ThN and ThTe, the coupling raised the formation energy by 0.01 eV per atom in our DFT code, but by 0.06 and 0.03 in VASP.", "The hull is built from a list of measured and predicted phases of these elements, in the same method. Most of those were relaxed by a learned potential and then loosely by DFT, which in a few left the potential's cell as it was.", "In our tests the cohesive energies of 22 transition metals missed by 0.4 eV per atom on average, and a compound carries its elements' errors in proportion.", "In our tests the cohesive energies of Th to Cm missed by up to 1 eV per atom.", "A label such as Te1 counts that element's sites, in the structure's order.", "The formation energy is relative to bcc Rb, fcc Cu, fcc Th and trigonal Te.", "Our list of phases has no other structure of this formula, so none was compared.", "Thorium has no stable isotope, so this crystal is radioactive.", "r²SCAN+rVV10 puts Cu's and Ag's filled d levels too high, so such a compound's gap is typically 0.6 to 1.1 eV too narrow, and can close.", "With spin–orbit coupling a gap in r²SCAN+rVV10 is usually too narrow, so it needn't be nearer the real one than the gap without."], "values": {"formation_energy_eV_per_atom": -1.161, "energy_above_hull_meV_per_atom": 0, "cohesive_energy_eV_per_atom": 4.3, "band_gap_eV": 1.32, "gap_is_direct": false, "least_direct_gap_eV": 1.39, "density_g_per_cm3": 6.21, "volume_Å3_per_atom": 34.04, "magnetic_order": "none", "formation_energy_with_spin_orbit_eV_per_atom": -1.156, "band_gap_with_spin_orbit_eV": 1.22, "least_direct_gap_with_spin_orbit_eV": 1.31, "dimensions_of_bonding": 3, "is_polar": false, "nearest_neighbours_Å": {"Cu–Te": 2.64, "Th–Te": 3.09, "Rb–Te": 3.61}, "neighbours": {"Rb": "8 Te (2 at 3.61, 4 at 3.66 and 2 at 4.11 Å)", "Cu": "4 Te (2 at 2.64 and 2 at 2.70 Å) [CuTe₄ tetrahedron]", "Th": "6 Te (2 at 3.09 and 4 at 3.12 Å) [ThTe₆ octahedron]", "Te1": "2 Cu at 2.70 Å (110° apart), 2 Th at 3.09 Å and 2 Rb at 3.61 Å", "Te2": "1 Cu at 2.64 Å, 2 Th at 3.12 Å and 3 Rb (2 at 3.66 and 1 at 4.11 Å)"}, "shortest_distances_of_other_pairs_Å": {"Cu–Th": 3.69}, "lowest_mixture_of_other_formulas": [{"formula": "RbTh2Te6", "space_group": "Immm", "share_of_atoms": 0.5, "formation_energy_eV_per_atom": -1.295, "structure_is_by_analogy": true}, {"formula": "Rb2ThTe3", "space_group": "C2/m", "share_of_atoms": 0.333, "formation_energy_eV_per_atom": -1.46, "structure_is_by_analogy": true}, {"formula": "Cu", "share_of_atoms": 0.167}], "energy_above_that_mixture_meV_per_atom": -27}, "structure": {"cell": {"a": 4.427, "b": 15.89, "c": 11.613}, "sites": [["Rb", "4c", 0, 0.2551, 0.25], ["Cu", "4c", 0, 0.5317, 0.25], ["Th", "4a", 0, 0, 0], ["Te", "4c", 0, 0.9342, 0.25], ["Te", "8f", 0, 0.3701, 0.5668]], "relaxed_in": "r²SCAN+rVV10", "before_relaxation": {"source": "a calculated one from the Alexandria database", "space_group": "Cmcm", "cell": {"a": 4.454, "b": 16.587, "c": 11.639}, "sites": [["Rb", "4c", 0, 0.2532, 0.25], ["Cu", "4c", 0, 0.5266, 0.25], ["Th", "4a", 0, 0, 0], ["Te", "4c", 0, 0.9327, 0.25], ["Te", "8f", 0, 0.376, 0.5683]]}}, "notes_on_the_results": {"notes": ["Through its 4 Te, Cu shares edges with 4 Th, and corners with 2 Cu (Cu–Te–Cu 110°). Through its 6 Te, Th shares edges with 4 Cu and 2 Th, and corners with 2 Th (Th–Te–Th 140°). That count leaves out Rb.", "The relaxed crystal is itself among the listed phases, one from OQMD.", "No moments survive from a start with parallel spins.", "The band gap is indirect, from Γ to the zone-boundary point k = (0, 1, 0). The least direct gap lies at the zone-boundary point k = (0, 1, 0). Here k is in the reciprocal axes of the conventional cell."], "on_the_method": {"known_error": "On compounds with a large volume per atom in our tests, it missed measured formation enthalpies by 0.06 eV per atom and volumes by 1.7% on average. Its competing phases and elements may have used any of our builds. Put on one zero, their energies agreed within 0.13 meV per atom in nine of ten, but about one magnetic run in fifty ended in another state."}}, "run_times": {"relaxation_and_ground_state": ["The learned potential PET-MAD, first guess at the structure, which DFT may not use (12 atoms): 14 s on 4 vCPUs (AMD EPYC).", "Our DFT code, r²SCAN+rVV10 single point, 3 runs (12 atoms): from 12 s (20 k-points) to 22 s (24 k-points, spin-polarised) on 4 vCPUs (Intel Xeon), summing to 54 s.", "Our DFT code, r²SCAN+rVV10 relaxation (12 atoms, 24 k-points, 7 steps): 37 s on 4 vCPUs (Intel Xeon).", "Our DFT code, r²SCAN+rVV10 single point with band energies (12 atoms, 24 k-points, bands at 49 k-points): 10 s on 16 vCPUs (Intel Xeon).", "Our DFT code, r²SCAN+rVV10 single point with band energies (12 atoms, 24 k-points, bands at 8 k-points): 20 s on 4 vCPUs (Intel Xeon).", "Our DFT code, r²SCAN+rVV10+SOC single point with band energies, 2 runs (12 atoms, 20 k-points): 22 s (bands at 9 k-points) and 25 s (with a search for the band edges over many further k-points) on 16 vCPUs (Intel Xeon).", "Together these used 24 vCPU-minutes."]}}